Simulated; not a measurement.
{"formula": "Sr3GeO", "space_group": "Pnma", "property": "point defect", "of": {"defect": "O on Ge's site"}, "method": {"name": "r²SCAN+rVV10 supercell at one k-point, searched from several starting structures in PBEsol, corrected for its size, and set against HSE06's band edges", "program": "VASP 6.6.1, with our DFT code for the band edges and the permittivity, and pydefect 0.10.1 for the correction", "known_error": "This sort of defect wasn't checked systematically, but donors' levels deeper than 0.1 eV were 0.4 eV from measured ones on average, and anion vacancies' 0.6 eV; formation energies were 0.5 eV off for Schottky and Frenkel pairs, nearly all in halides, and a like calculation of neutral oxygen vacancies was 0.8 eV off."}, "notes": ["Charges from +2 to 0 were calculated, in a supercell of 60 atoms whose images lie 10.1 Å apart. There, at one mean-value k-point, away from Γ, VASP relaxed nine defect structures with PBEsol, and then, with r²SCAN+rVV10, the best at each charge that the defect held. A relaxation stops, often at its first step in the second functional, once it is predicted to gain under 4 meV more in the first or 8 meV in the second, and that gain is counted. One that runs out of steps may have up to 50 meV left. The size correction (after Kumagai and Oba) uses a static permittivity of 25 to 28 by axis.", "O₂ is taken as no richer than at 1000 K and 1 bar, and all else is at 0 K.", "Only the nearest neighbours are listed, so longer bonds may be left out."], "caution": "Some of these results are doubtful; see the notes after them.", "values": {"host_band_gap_eV": 0.73, "stable_charges": [1, 0], "further_charges_may_be_stable": true, "transition_levels": [{"charges": "+1/0", "above_valence_band_eV": 0.32, "below_conduction_band_eV": 0.41}], "formation_energy_with_fermi_level_at_valence_band_top_eV": {"+2": 1.94, "+1": 1.63, "0": 1.95}, "formation_energy_with_fermi_level_in_mid_gap_eV": 1.95, "growth_for_these_energies": {"favours_the_defect": "most", "chemical_potentials_from_elements_at_0_K_eV": {"O": -6.08, "Ge": -2.1}, "in_equilibrium_with": ["elemental Sr", "solid SrO from the Materials Project"]}, "opposite_growth": {"chemical_potentials_from_elements_at_0_K_eV": {"O": -5.68, "Ge": -0.97}, "in_equilibrium_with": ["solid Sr₂Ge from the Materials Project", "solid SrGe from the Materials Project"], "adds_to_formation_energy_eV": 0.73}, "unpaired_electrons": {"+1": 1, "0": 0}, "capture_of_a_carrier": {"charge_before": 1, "captures": "electron", "zero_phonon_line_eV": 0.41, "relaxation_energy_eV": 0.25, "mean_phonon_energy_meV": 28, "huang_rhys_factor": 8.8, "classical_barrier_to_nonradiative_capture_eV": 0.03, "emission_peak_if_radiative_eV": null, "emission_width_at_300_K_eV": null}}, "structure": {"cell": {"a": 7.109, "b": 10.06, "c": 7.109}, "sites": [["Sr", "4c", 0.0073, 0.25, 0.0575], ["Sr", "8d", 0.2234, 0.0298, 0.7231], ["Ge", "4c", 0.4804, 0.25, -0.0045], ["O", "4a", 0, 0, 0]], "relaxed_in": "r²SCAN+rVV10", "starting_structure": "a measured one from the Crystallography Open Database"}, "ground_state": {"method": "r²SCAN+rVV10", "program": "our DFT code", "energy_above_hull_meV_per_atom": 0, "magnetic_order": "none"}, "notes_on_the_results": {"notes": ["Aligned by the mean electrostatic potential, HSE06's valence-band top lies 0.15 eV below r²SCAN+rVV10's, and its conduction-band bottom 0.06 eV above r²SCAN+rVV10's, whose gap is 0.52 eV with the supercell's settings. Unless it is said below, a deep level stays put while those edges move, so its depth changes by that edge's shift.", "At a charge of +1, with one unpaired electron and 35% of the atoms' spin on one O and one Sr, it has 5 Sr at 2.41 to 2.59 Å, where Ge had 9 Sr at 3.18 to 3.77 Å (of which 5 Sr are now 4.23 to 5.08 Å away), and lies 1.7 Å off the site. At a charge of 0, it has 5 Sr at 2.36 to 2.53 Å, where Ge had 9 Sr at 3.18 to 3.77 Å (of which 5 Sr are now 4.21 to 5.11 Å away), and lies 1.8 Å off the site.", "At a charge of +2 it or the atoms near it can rearrange, but the best such structure that was found misses being stable by 0.32 eV where it comes nearest: it has 4 Sr at 2.47 to 2.55 Å, where Ge had 9 Sr at 3.18 to 3.77 Å (of which 5 Sr are now 4.43 to 5.00 Å away), and lies 1.4 Å off the site.", "At a charge of +1 the defect can capture an electron from the conduction-band bottom, which frees 0.41 eV. The atoms then move, by 2.5 amu^½ Å in mass-weighted distance, and give 0.25 eV to phonons, so the emission peaks at 0.16 eV. Of that relaxation, 0.09 eV is the correction for the cell's size, mostly for the ions' polarisation beyond it. The motion and its forces are only those within the cell. By the forces that set off that motion, the phonons' mean energy is 28 meV, and so the Huang–Rhys factor is 8.8. That makes the band 0.20 eV wide at half its height in the cold, and 0.28 eV at 300 K. The two states' parabolas cross 0.03 eV up, which is the classical barrier to capture without light. Any error in HSE06's gap passes into these energies. Stiff modes rule the phonons' mean energy, so the Huang–Rhys factor is a lower bound. By these energies so much of what the capture frees goes to phonons that it would hardly give light, so its peak and width are only for information. In our tests in GaN, this method's emission peaks were 0.15 to 0.9 eV too low.", "No run was made at a negative charge, since the search stops where PBEsol shows no level of the defect's own for more electrons, so such a state isn't ruled out.", "The remaining notes are on the crystal's structure and ground state.", "At its size, the gap in r²SCAN+rVV10 is typically 20 to 40% too narrow, by our tests, and can be under half the real one."]}, "run_times": {"this_property": ["Our DFT code, r²SCAN single point, 2 runs (20 atoms): 15 s (24 k-points) and 24 s (72 k-points) on 4 vCPUs (AMD EPYC).", "Our DFT code, r²SCAN single point with band energies (20 atoms, 54 k-points, bands at 74 k-points): 22 s on 16 vCPUs (AMD EPYC).", "Our DFT code, r²SCAN single point with band energies, 2 runs (20 atoms): 18 s (32 k-points, bands at 4 k-points) and 21 s (54 k-points, bands at 5 k-points) on 4 vCPUs (AMD EPYC).", "Our DFT code, HSE06 single point (20 atoms, 32 k-points): 92 s on 32 vCPUs (AMD EPYC).", "Our DFT code, r²SCAN DFPT Γ-point phonons, permittivity and Born charges with their ground state (20 atoms, 72 k-points): 42 min on 16 vCPUs (AMD EPYC).", "Our DFT code, r²SCAN DFPT permittivity and Born charges with their ground state (20 atoms, 294 k-points, further k-points of its own for the field's response): 8.3 min on 16 vCPUs (AMD EPYC).", "pydefect, finite-size charge corrections, 7 runs: 2 to 3 s each on 4 vCPUs (AMD EPYC), summing to 19 s.", "Its runs, timed or not, include those on the perfect crystal, and any on an element, but not those behind its hull of competing phases."]}}